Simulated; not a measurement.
{"formula": "Nb2FeSi2", "space_group": "Immm", "property": "magnetic ordering temperature, exchange couplings and magnons", "method": {"name": "r²SCAN linear response, with a classical Monte Carlo", "program": "The DFT code and UppASD 6.0.2"}, "notes": ["The spins are turned slightly, with all the electrons free to relax, and the energy is mapped on E = −Σ J e·e over pairs of unit vectors, so a positive J favours parallel spins.", "The Curie–Weiss temperature is much rougher than an ordering temperature, and can have the wrong sign where couplings compete.", "A coupling's neighbours are the number of such pairs that an atom of its first site has, on average.", "The remaining notes are on the crystal's structure and ground state.", "r²SCAN puts the magnetic metals Cr, Fe and Co too low in energy beside many of their compounds, so one that has been made can seem unstable, most of all where that element is among its competing phases.", "r²SCAN can give a metal moments that are too large, or that the real one lacks, and can choose the wrong order."], "caution": "Some of these results are doubtful; see the notes after them.", "values": {"curie_temperature_K": 369, "mean_field_temperature_K": 530, "curie_weiss_temperature_K": 530, "model_keeps_the_order": true, "magnon_bandwidth_meV": 333, "spin_wave_stiffness_meV_Å2": 910, "exchange_stiffness_pJ_per_m": 9.3, "mean_spins_with_what_they_induce_μB": {"Fe": 1.83}, "chief_couplings": [{"pair": "Fe–Fe", "distance_Å": 3.68, "neighbours": 2, "J_meV": -27.5}, {"pair": "Fe–Fe", "distance_Å": 4.96, "neighbours": 8, "J_meV": 16.0}, {"pair": "Fe–Fe", "distance_Å": 5.05, "neighbours": 2, "J_meV": -12.6}, {"pair": "Fe–Fe", "distance_Å": 6.25, "neighbours": 4, "J_meV": 8.5}, {"pair": "Fe–Fe", "distance_Å": 7.19, "neighbours": 8, "J_meV": 4.0}, {"pair": "Fe–Fe", "distance_Å": 7.35, "neighbours": 2, "J_meV": 4.0}]}, "structure": {"cell": {"a": 3.676, "b": 5.051, "c": 7.718}, "sites": [["Nb", "4i", 0, 0, 0.2982], ["Fe", "2b", 0, 0.5, 0.5], ["Si", "4g", 0, 0.2643, 0]], "relaxed_in": "r²SCAN", "starting_structure": "a guess, made by putting other elements into another crystal's structure, and relaxing or resizing it with learned potentials"}, "ground_state": {"method": "r²SCAN", "program": "dft", "energy_above_hull_meV_per_atom": 15, "magnetic_order": "ferromagnetic", "kind_of_order_is_decided_in_this_method": false}, "notes_on_the_results": {"notes": ["In this calculation it is a metal.", "All of one atom's couplings add up to: Fe +137 meV. The model fades them out between 12 and 24 Å, and each sum is of the faded ones, though the chief couplings are given whole.", "In the model this order is stable against every small turn, so no spiral, canting or other order lies lower.", "Couplings that oppose this order cancel 46% of those that favour it. The Monte Carlo's figure is sensitive to errors in that share.", "The magnons are from linear spin-wave theory without anisotropy. Their stiffness is the geometric mean of three principal values that run from 680 to 1600 meV Å². The higher magnons would be broadened by the electrons' spin flips.", "The response is on a k-mesh of 2,025 points, with a smearing of 0.1 eV.", "A metal's distant couplings converge slowly. In our test on 142 metals of up to 16 atoms, by the force theorem, a k-mesh 1.5 times as fine, with the couplings faded out by 36 Å, changed the mean-field temperature by a median 1%. It changed those stiffnesses and magnon speeds that we would give as values by a median 3%, and one in ten by over 14%, and it reversed the order's stability against small turns in 9 of the metals.", "The remaining notes are on the crystal's structure and ground state.", "The magnetic order is undecided, since the lowest states are too close to rank with confidence."]}, "run_times": {"this_property": ["r²SCAN single point (5 atoms, 240 k-points, spin-polarised, light settings): 8 s on 4 vCPUs (AMD EPYC).", "r²SCAN single point with exchange couplings (5 atoms, 2,025 k-points, spin-polarised): 6.9 min on 4 vCPUs (Intel Xeon).", "UppASD, classical Heisenberg Monte Carlo temperature scan with the model's ground state and spin waves (1 spin and 405 couplings per cell, supercells of some thousands of spins): 6.8 min on 2 vCPUs (AMD EPYC).", "Together these used 42 vCPU-minutes."]}}